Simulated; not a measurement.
{"title": "On FeCl₂(10-14), one Fe atom takes 2 hfac in exchange for the surface's halide", "sort": "ligand exchange", "process": "A model of a step in thermal atomic layer etching. Materials and reagents are varied systematically, so this pair needn't be a known or workable etch.", "surface": "FeCl₂(10-14). The reacting atom is one of the top Fe atoms, chosen for its low coordination. It starts with 5 Cl as neighbours, of which no Cl is terminal.", "notation": "Each energy is that of its equation's right side less the left, so it's negative where energy is released. What isn't in square brackets is a gas. hfac is hexafluoroacetylacetonate.", "series": [{"series": "On chlorides, heavier halides and chlorinated surfaces, a metal atom takes 2 hfac in exchange for the surface's halide", "what_changes": "the surface", "here": "FeCl₂(10-14)"}, {"series": "On the (10-14) face of a dichloride of the CdCl₂ type, a metal atom takes 2 hfac in exchange for the surface's halide", "what_changes": "the compound", "here": "FeCl₂"}, {"series": "On FeCl₂(10-14), one Fe atom takes 2 of an anionic ligand in exchange for the surface's halide", "what_changes": "the ligand", "here": "hfac"}, {"series": "On FeCl₂(10-14), one Fe atom takes one hfac after another", "what_changes": "their number", "here": 2}, {"series": "On chlorides, heavier halides and chlorinated surfaces, a metal atom takes as many hfac as its valence", "what_changes": "the surface", "here": "FeCl₂(10-14)"}], "method": {"slab": "The slab was cut from the crystal, at r²SCAN+rVV10's lattice, as a stoichiometric and nonpolar one whose ending the learned potential PET-MAD chose. Both its sides were relaxed in r²SCAN+rVV10 before its lowest atoms were held. Its ions start in high spin, all parallel. The searches for lower electronic states keep that order, and no Hubbard U is used. For this record DFT relaxed all but the 18 held atoms of the slab's 72 (Fe₂₄Cl₄₈), in a periodic cell of 12.71 by 12.71 Å at 68° (1.50 nm²) that is 27.5 Å high.", "dft": "Plane-wave PAW DFT in our DFT code, with a cutoff of 570 eV (around which the plane waves fade out), the Γ point alone, Gaussian smearing of 0.02 eV and a dipole correction. Each gas is one molecule in a box, at the same cutoff. Structures were converged on r²SCAN+rVV10's own forces, to 0.03 eV/Å unless a doubt says otherwise, by our optimiser, in which a learned potential only chooses the next point. Each energy is then a single point with a search for lower electronic states, magnetic ones included. The values in HSE06-D3(BJ), rev-vdW-DF2 and RPBE are such single points on r²SCAN+rVV10's structures, and not those methods' own minima or saddles. RPBE has no dispersion term, so can put a state that dispersion binds, as it does a large adsorbed molecule, far too high.", "search": "Each changed surface was searched with the potential PET-MAD-S 1.6, learned from r²SCAN without spin, with D3(BJ) added, in 144 to 480 relaxations from random starts, short hot dynamics, ligands placed anew and hops of anions. That potential was shown Mg in place of Fe, and Zn for the reacting atom. The lowest forms were then annealed and ranked again by a second learned potential, for further starts. Only forms in which every ligand is whole and bonded to the reacting atom, and no other metal atom has moved by over 1.6 Å, were counted. Those counts include a deeper search, from new starts and with more moves of anions, for the surface with 2 hfac on its Fe atom and 2 Cl fewer and the surface without its Fe atom and 2 Cl. The vacancy was also searched without the limit on moves, which gained 0.1 eV at most. Molecules' shapes and spins were searched with the learned potential OrbMol-v2. DFT relaxed the lowest one or few of each, and its own lowest is given. A lower form may exist.", "crystal": "The bulk crystal is FeCl₂ in the space group C2/m, relaxed in r²SCAN+rVV10, with a 7×7×7 mesh of k-points. It starts as a ferromagnet, and its largest moment in μB ends at 3.7 in HSE06-D3(BJ), 3.6 in RPBE, 3.5 in rev-vdW-DF2 and 3.6 in r²SCAN+rVV10."}, "known_errors": ["This sort missed our check against the temperatures at which chlorosilanes and TiCl₄ begin to etch fluoride powders, which tests only an order. Over 17 cases, the energy of an atom's whole removal from one flat face in r²SCAN+rVV10 put 28 of 38 like pairs (74%) in the measured order, where the mark was 75% and chance gives 50%. Those cases rest on seven slabs, and no other ligand or sort of surface was tested.", "A search with twice the effort and another seed led DFT to a form of one of the changed surfaces over 0.1 eV lower in 11 of 46 repeated cases (by up to 1.33 eV). Those repeats were made without any deeper search. On halides, slabs with 1.5 to 2.1 times the atoms changed 12 cases' energies by 0.076 eV on average (2.1% of their mean size), and by at most 0.22. VASP, on the same structures and where it found the same total moments, changed 26 cases' energies by 0.035 eV on average (1.3% of their mean size), and by at most 0.18. A finer k-mesh changed 24 cases' energies by 0.007 eV on average (0.2% of their mean size), and by at most 0.08.", "With two or more ligands on the atom, one search alone can miss a far lower form. ", "Molecules and crystals passed our check of the changes between like cases, against measured or tabulated enthalpies, which include the vibrations that these energies lack. r²SCAN+rVV10's mean errors, with their shares of the enthalpies' mean size, were 0.17 eV (5%) for 19 sublimations of halides, 0.10 eV (9%) for 13 gaseous dimers and adducts, 0.31 eV (33%) for 9 gas reactions that each exchange two to four F for Cl (half of it from InF₃ alone) and 0.33 eV (35%) for 4 reactions that form gaseous acetylacetonates. In the first two groups its values mostly lie above the enthalpies. On r²SCAN+rVV10's structures the four shares were 4, 8, 50 and 52% in HSE06-D3(BJ); 11, 10, 39 and 46% in rev-vdW-DF2; 43, 42, 41 and 53% in RPBE; 4, 5, 35 and 24% in ωB97M-V.", "Energies are electronic ones, extrapolated to no smearing, with no zero-point, thermal or entropy terms and no spin–orbit coupling. They hold for this slab and coverage, and the slab's size wasn't varied for this case.", "These are differences between minima. No barrier was calculated, nor any decomposition of the ligands, and each gas is the one written molecule, though some would condense or form larger ones."], "doubts": ["Some of these results are doubtful; see the notes after them."], "values": [{"quantity": "energy to take up the last ligand from its acid", "definition": "[the surface with 1 hfac on its Fe atom and 1 Cl fewer] + Hhfac → [the surface with 2 hfac on its Fe atom and 2 Cl fewer] + HCl", "eV": {"r²SCAN+rVV10": 0.04, "HSE06-D3(BJ)": 0.32, "rev-vdW-DF2": 0.13, "RPBE": 1.23}, "agreement": "The 3 methods with dispersion agree on the sign, and span 0.28 eV. RPBE, without dispersion, has the same sign as r²SCAN+rVV10."}, {"quantity": "energy for the atom to leave with its ligands", "definition": "[the surface with 2 hfac on its Fe atom and 2 Cl fewer] → [the surface without its Fe atom and 2 Cl] + Fe(hfac)₂", "eV": {"r²SCAN+rVV10": 1.21, "HSE06-D3(BJ)": 2.17, "rev-vdW-DF2": 0.19, "RPBE": -2.3}, "agreement": "The 3 methods with dispersion agree on the sign, and span 1.98 eV, or 164% of r²SCAN+rVV10's value. RPBE, without dispersion, has the opposite sign to r²SCAN+rVV10."}, {"quantity": "energy for the atom to leave as its plain halide", "definition": "[the starting surface] → [the surface without its Fe atom and 2 Cl] + FeCl₂", "eV": {"r²SCAN+rVV10": 2.41, "HSE06-D3(BJ)": 3.52, "rev-vdW-DF2": 1.51, "RPBE": 0.19}, "agreement": "The 3 methods with dispersion agree on the sign, and span 2.01 eV, or 83% of r²SCAN+rVV10's value. RPBE, without dispersion, has the same sign as r²SCAN+rVV10."}, {"quantity": "energy of the whole removal from this site", "definition": "[the starting surface] + 2 Hhfac → [the surface without its Fe atom and 2 Cl] + Fe(hfac)₂ + 2 HCl", "eV": {"r²SCAN+rVV10": 1.46, "HSE06-D3(BJ)": 2.94, "rev-vdW-DF2": 0.71, "RPBE": -0.21}, "agreement": "The 3 methods with dispersion agree on the sign, and span 2.23 eV, or 153% of r²SCAN+rVV10's value. RPBE, without dispersion, has the opposite sign to r²SCAN+rVV10."}, {"quantity": "energy of the whole removal from the bulk crystal", "definition": "[one Fe atom's share of the bulk crystal] + 2 Hhfac → Fe(hfac)₂ + 2 HCl", "eV": {"r²SCAN+rVV10": 1.2, "HSE06-D3(BJ)": 1.65, "rev-vdW-DF2": 1.08, "RPBE": 0.28}, "agreement": "The 3 methods with dispersion agree on the sign, and span 0.57 eV, or 47% of r²SCAN+rVV10's value. RPBE, without dispersion, has the same sign as r²SCAN+rVV10."}], "notes": ["With 2 hfac, a form with a ligand on a neighbouring atom may lie lower.", "In RPBE and rev-vdW-DF2 a slab has next to no gap where r²SCAN+rVV10 gives it one, so those values are less sure.", "HSE06-D3(BJ)'s values are less sure, since the program warned of the starting surface, the surface with 1 hfac on its Fe atom and 1 Cl fewer, the surface with 2 hfac on its Fe atom and 2 Cl fewer and the surface without its Fe atom and 2 Cl (dispersion reference change).", "D3's coefficients for Fe switch near these structures, by a step of about 0.16 eV for each such atom, so HSE06-D3(BJ)'s values, and any that build on them, are less sure."], "states": {"about": "All of these are r²SCAN+rVV10's, unless a key names another method. An atom's number is its place in the cell, and a bonded neighbour is any atom within about 1.3 times the sum of the covalent radii. Atoms' moments are Hirshfeld's. A slab's gap and edges are those of the whole thin slab at its k-points, surface states and underside included, so they aren't the material's own. Where a molecule has no bound empty level, its LUMO is a state of its box. The dipole is the whole cell's, and is positive where its positive end is on top. Numbers differ from state to state. Positions are those of the reacting atom, its ligands and their bonded neighbours, or of the atoms around a vacancy, with the vacuum along +z.", "each": [{"state": "the starting surface", "formula": "Fe₂₄Cl₄₈", "bonded_neighbours_Å": {"Fe22": "Cl62 2.31, Cl58 2.39, Cl61 2.39, Cl59 2.41, Cl60 2.60"}, "bonds_that_tie_it_to_the_surface_Å": {"Fe22": [2.31, 2.39, 2.39, 2.41, 2.6]}, "bader_charges_e": {"Fe22": 1.3}, "moments_muB": {"cell": 96.0, "Fe22": 3.62, "sizes on the other Fe": "3.60 to 3.62"}, "gap_eV": {"r²SCAN+rVV10": 0.73, "HSE06-D3(BJ)": 3.29}, "band_edges_from_the_vacuum_eV": {"r²SCAN+rVV10": {"highest_filled": -5.53, "lowest_empty": -4.8}, "HSE06-D3(BJ)": {"highest_filled": -7.01, "lowest_empty": -3.72}}, "dipole_e_Å": 0.0, "positions_Å": "Fe22 0.01 0.09 13.73; Cl58 -0.02 -0.10 11.35; Cl59 2.34 -0.48 13.88; Cl60 -0.56 -2.44 13.88; Cl61 0.69 2.32 14.27; Cl62 -2.22 0.36 14.27"}, {"state": "the surface with 1 hfac on its Fe atom and 1 Cl fewer", "formula": "Fe₂₄C₅HO₂Cl₄₇F₆", "other_starts_relaxed_by_dft_lie_higher_by_eV": [0.0, 0.0, 0.29], "bonded_neighbours_Å": {"Fe22": "O84 1.97, O72 2.11, Cl61 2.46, Cl59 2.49, Cl58 2.50, Cl60 2.51"}, "bonds_that_tie_it_to_the_surface_Å": {"Fe22": [2.46, 2.49, 2.5, 2.51]}, "ligands'_bonds_to_metal_atoms_Å": ["hfac: O72–Fe14 2.24, O72–Fe22 2.11, O84–Fe22 1.97"], "rise_from_its_starting_place_Å": 0.44, "bader_charges_e": {"Fe22": 1.44, "O72": -1.24, "O84": -1.19, "sum over the ligands": -0.83}, "moments_muB": {"cell": 96.0, "Fe22": 3.67, "sizes on the other Fe": "3.59 to 3.63"}, "gap_eV": {"r²SCAN+rVV10": 0.72, "HSE06-D3(BJ)": 2.81}, "dipole_e_Å": 0.0}, {"state": "the surface with 2 hfac on its Fe atom and 2 Cl fewer", "formula": "Fe₂₄C₁₀H₂O₄Cl₄₆F₁₂", "other_starts_relaxed_by_dft_lie_higher_by_eV": [0.01, 0.03, 0.44], "bonded_neighbours_Å": {"Fe22": "O71 2.02, O97 2.06, O85 2.12, Cl60 2.37, Cl59 2.49, Cl58 2.53"}, "bonds_that_tie_it_to_the_surface_Å": {"Fe22": [2.37, 2.49, 2.53]}, "ligands'_bonds_to_metal_atoms_Å": ["hfac: O71–Fe22 2.02, O83–Fe14 1.93", "hfac: O85–Fe21 2.18, O85–Fe22 2.12, O97–Fe22 2.06"], "rise_from_its_starting_place_Å": 0.39, "bader_charges_e": {"Fe22": 1.49, "O71": -1.23, "O83": -1.22, "O85": -1.24, "O97": -1.21, "sum over the ligands": -1.63}, "moments_muB": {"cell": 96.0, "Fe22": 3.65, "sizes on the other Fe": "3.59 to 3.63"}, "gap_eV": {"r²SCAN+rVV10": 0.74, "HSE06-D3(BJ)": 2.55}, "band_edges_from_the_vacuum_eV": {"r²SCAN+rVV10": {"highest_filled": -5.44, "lowest_empty": -4.7}, "HSE06-D3(BJ)": {"highest_filled": -6.66, "lowest_empty": -4.11}}, "dipole_e_Å": 0.01, "positions_Å": "Fe14 -2.79 -2.22 14.14; Fe21 2.83 1.90 13.83; Fe22 0.15 -0.32 14.12; Cl58 0.10 -0.10 11.61; Cl59 2.63 -0.51 13.96; Cl60 -0.31 -2.63 13.83; O71 0.22 -0.58 16.12; C72 0.34 -1.30 17.13; C73 1.50 -0.87 18.05; F74 1.57 -1.57 19.18; F75 1.35 0.43 18.37; F76 2.66 -0.99 17.40; C77 -0.42 -2.42 17.51; C78 -1.60 -2.82 16.89; C79 -2.21 -4.16 17.35; F80 -1.97 -4.42 18.65; F81 -1.67 -5.16 16.63; F82 -3.53 -4.18 17.16; O83 -2.23 -2.22 15.99; H84 -0.09 -2.98 18.37; O85 0.75 1.68 14.44; C86 0.13 2.27 15.40; C87 0.98 3.18 16.29; F88 0.51 3.23 17.54; F89 1.03 4.42 15.82; F90 2.24 2.69 16.35; C91 -1.21 2.13 15.74; C92 -2.08 1.17 15.22; C93 -3.48 1.10 15.85; F94 -3.81 2.24 16.48; F95 -3.52 0.12 16.76; F96 -4.41 0.85 14.93; O97 -1.81 0.27 14.38; H98 -1.58 2.76 16.54"}, {"state": "Hhfac", "formula": "C₅H₂O₂F₆", "bonded_neighbours_Å": {"H1": "O14 1.01"}, "bader_charges_e": {"H1": 0.65, "O14": -1.16}}, {"state": "HCl", "formula": "HCl", "bonded_neighbours_Å": {"H1": "Cl2 1.28"}, "bader_charges_e": {"H1": 0.29, "Cl2": -0.29}}, {"state": "the surface without its Fe atom and 2 Cl", "formula": "Fe₂₃Cl₄₆", "other_starts_relaxed_by_dft_lie_higher_by_eV": [0.99], "bonded_neighbours_Å": {"Cl57": "Fe23 2.36, Fe22 2.37", "Cl58": "Fe21 2.25, Fe22 2.45", "Cl59": "Fe14 2.23, Fe23 2.47", "Fe22": "Cl57 2.37, Cl58 2.45, Cl51 2.47, Cl47 2.47, Cl56 2.51, Cl45 2.57", "Fe23": "Cl57 2.36, Cl54 2.46, Cl51 2.47, Cl59 2.47, Cl43 2.53, Cl49 2.56", "Fe21": "Cl58 2.25, Cl63 2.27, Cl56 2.31, Cl55 2.32", "Fe14": "Cl59 2.23, Cl60 2.28, Cl43 2.31, Cl44 2.35"}, "moments_muB": {"cell": 92.0, "sizes on the other Fe": "3.52 to 3.66"}, "gap_eV": {"r²SCAN+rVV10": 0.65, "HSE06-D3(BJ)": 3.09}, "dipole_e_Å": 0.1, "positions_Å": "Fe14 1.84 9.20 13.54; Fe21 8.32 13.50 13.52; Fe22 7.15 11.31 11.53; Fe23 4.30 9.38 11.49; Cl57 4.81 11.68 11.45; Cl58 7.26 11.57 13.97; Cl59 4.03 9.35 13.95"}, {"state": "Fe(hfac)₂", "formula": "FeC₁₀H₂O₄F₁₂", "bonded_neighbours_Å": {"Fe1": "O16 1.92, O2 1.92, O14 1.92, O28 1.92"}, "bader_charges_e": {"Fe1": 1.59, "O2": -1.2, "O14": -1.2, "O16": -1.2, "O28": -1.2}, "moments_muB": {"molecule": 4.0, "Fe1": 3.68, "O2": 0.11, "O14": 0.11, "O16": 0.11}, "homo_lumo_gap_eV": {"r²SCAN+rVV10": 1.73, "HSE06-D3(BJ)": 2.96}, "positions_Å": "Fe1 10.00 10.76 9.55; O2 8.65 9.68 10.38; C3 8.37 8.48 10.09; C4 7.24 7.90 10.94; F5 7.58 7.93 12.24; F6 6.13 8.62 10.79; F7 6.96 6.63 10.62; C8 8.98 7.69 9.12; C9 10.01 8.18 8.32; C10 10.65 7.28 7.26; F11 11.96 7.14 7.50; F12 10.51 7.83 6.04; F13 10.10 6.06 7.23; O14 10.52 9.35 8.36; H15 8.64 6.68 8.97; O16 11.35 11.55 10.66; C17 11.63 12.79 10.73; C18 12.76 13.11 11.72; F19 12.41 12.70 12.95; F20 13.04 14.41 11.77; F21 13.87 12.46 11.37; C22 11.03 13.82 10.01; C23 10.00 13.58 9.10; C24 9.37 14.74 8.34; F25 9.51 14.56 7.02; F26 9.92 15.92 8.66; F27 8.06 14.81 8.61; O28 9.50 12.45 8.81; H29 11.36 14.83 10.17"}, {"state": "FeCl₂", "formula": "FeCl₂", "bonded_neighbours_Å": {"Fe1": "Cl2 2.11, Cl3 2.11"}, "bader_charges_e": {"Fe1": 1.21, "Cl3": -0.6}, "moments_muB": {"molecule": 4.0, "Fe1": 3.66, "Cl2": 0.17, "Cl3": 0.17}}]}, "notes_on_the_results": {"doubts": ["In the surface without its Fe atom and 2 Cl two Fe atoms are only 2.65 Å apart, against 3.41 at the start, so they may have bonded.", "Against the bulk crystal the vacancy costs 0.25 eV in r²SCAN+rVV10 but 1.29 in HSE06-D3(BJ), so its form may be peculiar to the former."]}, "run_times": ["r²SCAN+rVV10 relaxation in our DFT code, with the learned potential PET-MAD choosing the steps, 13 runs (69 to 98 atoms): 390 to 3,490 s each on 16 vCPUs (AMD EPYC, Intel Xeon).", "r²SCAN+rVV10 single point in our DFT code, with a search for lower electronic states, 13 runs (69 to 98 atoms): 267 to 2,709 s each on 16 vCPUs (AMD EPYC, Intel Xeon).", "search for low forms with the learned potential PET-MAD and D3(BJ), 7 runs (69 to 98 atoms): 476 to 3,121 s each on 16 vCPUs (AMD EPYC, Intel Xeon).", "search for low forms with the learned potential PET-MAD and D3(BJ) (72 atoms): 801 s on 32 vCPUs (Intel Xeon).", "rev-vdW-DF2 single point in our DFT code, with a search for lower electronic states, 5 runs (69 to 98 atoms): 114 to 421 s each on 16 vCPUs (AMD EPYC, AMD EPYC 9755).", "RPBE single point in our DFT code, with a search for lower electronic states, 5 runs (69 to 98 atoms): 156 to 247 s each on 16 vCPUs (AMD EPYC).", "HSE06-D3(BJ) single point in our DFT code, with a search for lower electronic states, 3 runs (69 to 72 atoms): 55 to 69 s each on one H200.", "anneals by molecular dynamics, and relaxations with a learned potential, and not DFT, 4 runs (69 to 98 atoms): 86 to 119 s each on one shared H100.", "HSE06-D3(BJ) single point in our DFT code, with a search for lower electronic states, 2 runs (85 to 98 atoms): 3,677 to 3,756 s each on 16 vCPUs (AMD EPYC, Intel Xeon).", "search for a molecule's low forms with the learned potential OrbMol-v2, 4 runs (2 to 29 atoms): 9 to 522 s each on 8 vCPUs (AMD EPYC).", "r²SCAN+rVV10 relaxation of a molecule in our DFT code, with the learned potential OrbMol-v2 choosing the steps, 4 runs (2 to 29 atoms): 13 to 1,403 s each on 16 vCPUs (AMD EPYC, Intel Xeon).", "r²SCAN+rVV10 single point of a molecule in our DFT code, with a search for lower electronic states, 2 runs (15 to 29 atoms): 29 to 319 s each on 16 vCPUs (AMD EPYC, AMD EPYC 9755).", "rev-vdW-DF2 single point of a molecule in our DFT code, with a search for lower electronic states, 2 runs (15 to 29 atoms): 20 to 155 s each on 16 vCPUs (AMD EPYC, Intel Xeon).", "RPBE single point of a molecule in our DFT code, with a search for lower electronic states, 2 runs (15 to 29 atoms): 13 to 116 s each on 16 vCPUs (AMD EPYC, Intel Xeon).", "HSE06-D3(BJ) single point of a molecule in our DFT code, with a search for lower electronic states, 2 runs (3 to 15 atoms): 13 to 19 s each on one H200.", "ωB97M-V single point of a molecule in our DFT code, with a search for lower electronic states (15 atoms): 22 s on one H200.", "r²SCAN+rVV10 single point of a molecule in our DFT code, with a search for lower electronic states, 2 runs (2 to 3 atoms): 37 to 71 s each on 8 vCPUs (AMD EPYC).", "rev-vdW-DF2 single point of a molecule in our DFT code, with a search for lower electronic states, 2 runs (2 to 3 atoms): 21 to 40 s each on 8 vCPUs (AMD EPYC).", "RPBE single point of a molecule in our DFT code, with a search for lower electronic states, 2 runs (2 to 3 atoms): 9 to 18 s each on 8 vCPUs (AMD EPYC).", "HSE06-D3(BJ) single point of a molecule in our DFT code, with a search for lower electronic states (2 atoms): 17 s on 8 vCPUs (AMD EPYC).", "ωB97M-V single point of a molecule in our DFT code, with a search for lower electronic states (2 atoms): 60 s on 8 vCPUs (AMD EPYC).", "HSE06-D3(BJ) single point of a molecule in our DFT code, with a search for lower electronic states (29 atoms): 25 s on one H100.", "ωB97M-V single point of a molecule in our DFT code, with a search for lower electronic states, 2 runs (3 to 29 atoms): 23 to 50 s each on one H100.", "r²SCAN+rVV10 single point of the bulk crystal in our DFT code, with a search for lower electronic states (3 atoms): 26 s on 16 vCPUs (AMD EPYC).", "rev-vdW-DF2 single point of the bulk crystal in our DFT code, with a search for lower electronic states (3 atoms): 12 s on 16 vCPUs (AMD EPYC).", "RPBE single point of the bulk crystal in our DFT code, with a search for lower electronic states (3 atoms): 18 s on 16 vCPUs (AMD EPYC).", "HSE06-D3(BJ) single point of the bulk crystal in our DFT code, with a search for lower electronic states (3 atoms): 410 s on 16 vCPUs (AMD EPYC)."]}